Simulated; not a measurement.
{"formula": "RbPrSeS", "space_group": "R3m", "property": "refractive index and optical absorption", "method": {"name": "r²SCAN+rVV10 by independent particles, moved to HSE06's gap, without excitons, local fields, phonons or spin–orbit coupling", "program": "our DFT code", "known_error": "We have no test with 4f electrons held in the core, and in our tests on 54 other crystals with direct gaps over 1.2 eV, it missed the refractive index measured below the gap by 3% on average."}, "notes": ["The 4f electrons of Pr are held in the core, so every transition from or to them is missing, and the real crystal can absorb light below these onsets.", "The onsets share the error of HSE06's gap. In our tests on six semiconductors with 4f electrons in the core, HSE06's gap was narrower than the measured one, mostly an edge of absorption, by 0.35 eV on average and by up to 0.6.", "Coordinates of k are in the reciprocal axes of the conventional cell.", "The remaining notes are on the crystal's structure and ground state.", "Pr is calculated as trivalent, with its 4f electrons held in the core, so their moment and levels are left out. Its PAW file is pslibrary's, regenerated with an added f projector that was set by agreement with VASP.", "The gap in r²SCAN+rVV10 is usually too narrow, but the 4f levels that are left out, above all Pr's and Tb's, can really lie inside a wide gap, and make the real one narrower still."], "values": {"refractive_index_at_long_wavelengths": 2.22, "electronic_permittivity": 4.92, "refractive_index_at_589_nm": 2.35, "refractive_index_at_589_nm_by_polarisation": {"across c": 2.41, "along c": 2.25}, "birefringence_at_long_wavelengths": 0.116, "birefringence_at_589_nm": 0.158, "abbe_number": 11, "onset_of_direct_absorption_at_1_per_μm_eV": 3.33, "onset_above_band_gap_eV": 0.52, "onset_of_direct_absorption_at_10_per_μm_eV": 3.46, "direct_absorption_at_589_nm_per_μm": 0, "efficiency_of_an_ideal_solar_cell_0.5_μm_thick_by_direct_absorption_percent": 1.7}, "structure": {"cell": {"a": 4.297, "c": 23.344}, "sites": [["Rb", "3a", 0, 0, 0], ["Pr", "3a", 0, 0, 0.4949], ["Se", "3a", 0, 0, 0.2332], ["S", "3a", 0, 0, 0.7642]], "relaxed_in": "r²SCAN+rVV10", "starting_structure": "a calculated one from the Open Quantum Materials Database"}, "ground_state": {"method": "r²SCAN+rVV10", "program": "our DFT code", "energy_above_hull_meV_per_atom": 4, "magnetic_order_without_4f_moments": "none"}, "notes_on_the_results": {"notes": ["Every transition is moved up by 0.58 eV, which makes the least direct gap 3.33 eV, as in HSE06. The band gap in HSE06 is 2.81 eV, and without phonons nothing is absorbed between the two.", "The transition across r²SCAN+rVV10's least direct gap, at the zone-boundary point k = (0, 0.5, 1), is allowed: its Kane energy 2|p|²/m is 1.68 eV, as a mean over polarisations (2.5 across c and 0.00 along c). Another strong transition lies only 0.10 eV higher, and isn't counted.", "The polarisations' onsets lie close together: their spread, from where one reaches 1 per μm to where all do, is 0.07 eV.", "Up to 10 eV, the mean ε₂, smoothed by 0.1 eV, has peaks of 6.8 at 4.1 eV and 8.4 at 6.8 eV.", "Sunlight (AM1.5G) offers 3.0 mA/cm² above the band gap of 2.81 eV, of which a film 500 nm thick on a mirror, with no reflection at its front, absorbs 0.8 by direct transitions. With only the radiative loss of a perfect absorber with that gap, a film's efficiency would be 1.7%. With so indirect a gap a real film also absorbs with a phonon's help, as silicon does, and could be far more efficient."]}, "run_times": {"this_property": ["Our DFT code, HSE06 single point with band energies (4 atoms, 81 k-points, bands at 3 k-points): 21 s on 16 vCPUs (AMD EPYC).", "Our DFT code, r²SCAN+rVV10 single point with independent-particle optics (4 atoms, 196 k-points, 49 bands, k·p interpolation between the k-points): 46 s on 4 vCPUs (Intel Xeon).", "Our DFT code, r²SCAN+rVV10 single point with independent-particle optics (4 atoms, 196 k-points, 1 k-point for the optics, 15 empty bands): 33 s on 4 vCPUs (Intel Xeon).", "Together these used 11 vCPU-minutes."]}}